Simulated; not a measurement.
{"formula": "Ca5Cu2Ga", "space_group": "I4/mcm", "property": "electron–phonon coupling and superconductivity", "method": {"name": "Harmonic phonons and their coupling to the electrons by linear response in r²SCAN, without spin–orbit coupling, and then the isotropic Eliashberg equations, with an assumed μ* of 0.13, the conventional value (arXiv:cond-mat/9604124), which we take at the phonons' root mean square energy", "program": "dft", "known_error": "In our tests on 39 superconductors it gave 0.3 to 5.5 times the measured transition temperature, and typically 1.3 times, on 20 its λ was typically 1.5 times the value inferred from experiment, and a few metals that hardly superconduct, or don't, got transitions of up to 12 K."}, "notes": ["The mesh of phonons stands for a supercell 15 Å wide. The electrons' smearing of 0.4 eV, with which the phonons were calculated, can hide a weak charge-density wave. For the sums over the Fermi surface, the phonons and their coupling were interpolated onto a much denser mesh.", "A transition temperature of zero means that none was found down to 0.1 K."], "caution": "Some of these results are doubtful; see the notes after them.", "values": {"electron_phonon_coupling_lambda": 0.31, "lambda_by_the_element_that_moves": {"Ca": 0.16, "Cu": 0.08, "Ga": 0.06}, "three_lowest_branches_share_of_lambda_percent": 24, "most_strongly_coupled_share_of_the_zone_that_gives_half_of_lambda_percent": 46, "superconducting_temperature_K": 0.0, "superconducting_temperature_at_other_mu_star_K": {"0.10": 0, "0.16": 0}, "superconducting_temperature_anisotropic_K": 0.0, "sommerfeld_coefficient_with_phonon_enhancement_mJ_per_K2_per_mol_of_formula_units": 15, "states_of_both_spins_at_fermi_level_per_eV_per_atom": 0.6, "plasma_energy_eV": 2.4, "root_mean_square_fermi_speed_1e6_m_per_s": 0.32, "coupling_weighted_logarithmic_mean_phonon_energy_meV": 10, "coupling_weighted_root_mean_square_phonon_energy_meV": 13, "lambda_times_mean_square_phonon_energy_meV2": 51, "phonon_energy_below_which_half_of_lambda_lies_meV": 11, "highest_phonon_energy_meV": 25}, "structure": {"cell": {"a": 7.744, "c": 14.64}, "sites": [["Ca", "4c", 0, 0, 0], ["Ca", "16l", 0.175, 0.675, 0.143], ["Cu", "8h", 0.3906, 0.8906, 0], ["Ga", "4a", 0, 0, 0.25]], "relaxed_in": "r²SCAN", "starting_structure": "a calculated one from the Alexandria database"}, "ground_state": {"method": "r²SCAN", "program": "dft", "energy_above_hull_meV_per_atom": 6, "magnetic_order": "none"}, "notes_on_the_results": {"notes": ["With an eighth of the points on the mesh for the Fermi surface, λ comes out within 1%. The full mesh's density of states is within 3% of the converged one. The phonons' own mesh wasn't refined. The phonons were calculated directly at none of the wavevectors that would double the primitive cell, so an instability there could be missed."]}, "run_times": {"this_property": ["r²SCAN single point, 2 runs (16 atoms): 11 s (3×3×3 k-mesh) and 36 s (200 k-points) on 4 vCPUs (Intel Xeon).", "r²SCAN relaxation (16 atoms, 5×5×5 k-mesh, 2 steps): 14 s on 16 vCPUs (Intel Xeon).", "r²SCAN DFPT electron–phonon coupling with its ground state, Boltzmann resistivity and Eliashberg equations (16 atoms, 72 k-points, 9-point q-mesh, 1,944-point fine k- and q-mesh): 46 min on 60 vCPUs (Intel Xeon).", "Together these used 46 vCPU-hours."]}}